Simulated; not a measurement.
{"formula": "BaSrCaSeO6", "space_group": "F-43m", "property": "lattice thermal conductivity", "of": {"temperature_K": 300}, "method": {"name": "the phonons' Boltzmann equation with three-phonon, four-phonon and isotope scattering, and wave-like tunnelling between branches, on forces from r²SCAN", "program": "The DFT code, phono3py 4.13 and FourPhonon 1.3, with our own scripts for the force constants", "known_error": "In our test of r²SCAN near 300 K on 7 crystals with such strongly damped phonons, it was typically a factor of 1.4 from the measured value, and mostly too low."}, "notes": ["Ba and Sr are ordered here on sites with like surroundings, over which a real sample may mix them at random. The conductivity is the ordered model's. Scattering by disorder is left out, so the disordered alloy's may be several times lower, above all where it mixes unlike masses.", "The conductivity is a mean over directions, for the perfect lattice as it is at 0 K, whether or not that survives to this temperature.", "The force constants were fitted to the forces in 68 randomly displaced supercells, with Born charges found by perturbation theory with r²SCAN.", "The strongest bonds set the cubic forces' share, which says little of a loosely held atom.", "The carriers' medians are weighted by the heat that each mode carries, and that of the free path needn't be the product of the other two. These medians follow whichever modes still carry the heat, so more scattering can raise them.", "Branches are counted from the lowest at each wavevector.", "The phonons' mesh has 729 wavevectors, and a listed mode's share of the heat is that of all its equivalent wavevectors together. The modes nearest Γ also stand for the longer waves that the mesh misses, so their shares, and those of the lowest frequencies, depend on the mesh. The four-phonon rates are sampled at random, so the lifetime and share of a mode that is scattered mostly that way can be far off.", "Tunnelling between branches is in the conductivity, and is left out of the shares of the heat and of the medians.", "Wavevectors q are in the reciprocal axes of the conventional cell.", "The remaining notes are on the crystal's structure and ground state.", "The gap in r²SCAN is typically 20 to 30% too narrow, by our tests."], "caution": "Some of these results are doubtful; see the notes after them.", "structure": {"cell": {"a": 8.111}, "sites": [["Ba", "4a", 0, 0, 0], ["Sr", "4b", 0.5, 0.5, 0.5], ["Ca", "4c", 0.25, 0.25, 0.25], ["Se", "4d", 0.75, 0.75, 0.75], ["O", "24g", 0.5273, 0.25, 0.25]], "relaxed_in": "r²SCAN", "starting_structure": "a calculated one from the Materials Project"}, "values": {"conductivity_W_per_m_K": 1.7, "isotopically_pure_conductivity_W_per_m_K": 1.7, "conductivity_in_100_nm_grains_W_per_m_K": 1.5, "frequency_below_which_heat_is_carried_in_100_nm_grains_cm-1": {"50%": 114, "90%": 479}, "percent_of_heat_by_the_lowest_three_branches_in_100_nm_grains": 31, "lattice_thermal_diffusivity_mm2_per_s": 0.69, "isochoric_heat_capacity_MJ_per_m3_K": 2.44, "heat_carriers": {"median_free_path_nm": 3.1, "median_speed_km_per_s": 2.4, "median_lifetime_ps": 1.6, "percent_of_heat_capacity_that_carries_half_the_heat": 3.6}, "frequency_below_which_heat_is_carried_cm-1": {"50%": 93, "90%": 462}, "percent_of_heat_by_frequency_cm-1": {"0 to 50": 18, "50 to 100": 33, "100 to 150": 19, "150 to 200": 7, "200 to 250": 0, "250 to 300": 4, "300 to 350": 8, "350 to 400": 0, "400 to 450": 0, "450 to 500": 6, "over 500": 4}, "percent_of_heat_by_branch": {"1": 12, "2": 15, "3": 4, "4": 17, "5": 3, "6": 6, "7 to 30": 43}, "modes_that_carry_the_most_heat": [{"branch": 4, "at": "q = (2/9, 0, 0)", "equivalent_wavevectors": 6, "frequency_cm-1": 59, "speed_km_per_s": 5.9, "lifetime_ps": 14, "percent_of_heat": 15.0}, {"branch": 2, "at": "q = (1/9, 1/9, 1/9)", "equivalent_wavevectors": 8, "frequency_cm-1": 29, "speed_km_per_s": 3.4, "lifetime_ps": 7.9, "percent_of_heat": 4.1}, {"branch": 1, "at": "q = (1/9, 1/9, 1/9)", "equivalent_wavevectors": 8, "frequency_cm-1": 29, "speed_km_per_s": 3.4, "lifetime_ps": 7.9, "percent_of_heat": 4.1}, {"branch": 2, "at": "q = (1/3, 1/9, 1/9)", "equivalent_wavevectors": 24, "frequency_cm-1": 51, "speed_km_per_s": 3.0, "lifetime_ps": 3.6, "percent_of_heat": 3.1}, {"branch": 3, "at": "q = (1/9, 1/9, 1/9)", "equivalent_wavevectors": 8, "frequency_cm-1": 48, "speed_km_per_s": 5.8, "lifetime_ps": 1.4, "percent_of_heat": 2.0}, {"branch": 1, "at": "q = (2/9, 2/9, 0)", "equivalent_wavevectors": 12, "frequency_cm-1": 42, "speed_km_per_s": 3.0, "lifetime_ps": 3.8, "percent_of_heat": 1.8}, {"branch": 2, "at": "q = (2/9, 2/9, 0)", "equivalent_wavevectors": 12, "frequency_cm-1": 48, "speed_km_per_s": 3.0, "lifetime_ps": 3.5, "percent_of_heat": 1.7}, {"branch": 2, "at": "q = (2/9, 0, 0)", "equivalent_wavevectors": 6, "frequency_cm-1": 29, "speed_km_per_s": 2.9, "lifetime_ps": 5.7, "percent_of_heat": 1.5}], "heat_capacity_weighted_anharmonic_linewidth_percent_of_frequency": 4.5, "that_linewidth_without_four_phonon_scattering_percent": 2.2, "cubic_forces_at_classical_thermal_displacements_percent_of_harmonic": 11, "four_phonon_percent_of_heat_carrying_phonons_scattering": 37, "tunnelling_percent_of_conductivity": 18}, "ground_state": {"method": "r²SCAN", "program": "dft", "energy_above_hull_meV_per_atom": 10, "magnetic_order": "none"}, "notes_on_the_results": {"notes": ["The conductivity would be 92% higher without four-phonon scattering, and 2% lower in the relaxation-time approximation. The rise without four-phonon scattering is more than those collisions' share suggests, partly since it rests on modes with little other scattering, which are sampled coarsely.", "Our own correction for the longest sound waves, which phono3py's mesh samples poorly, gives 10% of the conductivity.", "The grains' walls are taken to scatter every phonon. The conductivity in grains includes 0.30 W/(m K) of tunnelling, which was calculated again with the walls' scattering added to the modes' widths.", "Tunnelling isn't calculated again for the mean values without four-phonon scattering and with one isotope of each element, but is held at 0.30 W/(m K).", "By the fitted force constants, the lowest optical mode at Γ is 38 cm⁻¹, with 100% of its kinetic energy on O; and the lowest mode of the waves that double the cell, at X, is 73 cm⁻¹, moving the atoms mostly across the wavevector, with 85% of its kinetic energy on Sr. Under 40 cm⁻¹ the fit can be off by tens of cm⁻¹, and can hide a weak instability. A mode can be low because its atoms are heavy, so these shares needn't show which atom is held most loosely.", "At 300 K its phonons are strongly damped. Heat then also shifts their frequencies, which is left out, and can change the value by a third or more.", "A separate calculation of its harmonic spectrum, by frozen waves, found no imaginary mode at its own wavevectors.", "The remaining notes are on the crystal's structure and ground state.", "Learned potentials relaxed some other structures of this formula and put them higher, and DFT didn't calculate them, so one may still be lower."]}, "run_times": {"this_property": ["Drawing of randomly displaced supercells: 1 s on 4 vCPUs (AMD EPYC).", "r²SCAN single point, 52 runs: from 10 s (30 atoms, 12 k-points) to 25 s (50 atoms, 2×2×2 k-mesh) on 4 vCPUs (AMD EPYC), summing to 15 min.", "r²SCAN single point, 20 runs (50 atoms): from 6 s to 9 s (both of those: 9 k-points) on 16 vCPUs (AMD EPYC), summing to 2.6 min.", "r²SCAN DFPT permittivity and Born charges with their ground state (10 atoms, 4×4×4 k-mesh, further k-points of its own for the field's response): 13 s on 4 vCPUs (AMD EPYC).", "phono3py and FourPhonon, phonon Boltzmann transport with three-phonon scattering and randomly sampled four-phonon processes, after a fit of force constants to given forces (10 atoms, 729 three-phonon q-points): 41 s on 16 vCPUs (AMD EPYC).", "Together these used 1.9 vCPU-hours."]}}